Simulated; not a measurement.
{"step": "the N vacancy + H₂ → 2 H on its cations, in a cell of charge +1", "site": "a vacancy of N", "place": "1.2 Å into the amorphous Si₃N₄ from interface 1, the Ga face, (0001), of GaN under Si₃N₄", "stack": "Si₃N₄ on the polar faces of GaN", "series": ["the reactions of one N vacancy (at N253, a vacancy of N) in a stack of Si₃N₄ on the polar faces of GaN, by the reagent", "the step the N vacancy + H₂ → 2 H on its cations, in a cell of charge +1, at the N vacancy of amorphous Si₃N₄ in a stack of Si₃N₄ on the polar faces of GaN, by its depth at interface 1, the Ga face, (0001), of GaN under Si₃N₄", "the N vacancy + H₂ → 2 H on its cations, in a cell of charge +1, at the vacancy that N253 leaves in a stack of Si₃N₄ on the polar faces of Al₀.₂₅Ga₀.₇₅N, and in stacks of the same bonding, by the channel's share of Al"], "model": "The clean cell has 292 atoms and is 11.5 × 11.5 Å in the plane. It repeats 12 Å of GaN and 11 Å of amorphous Si₃N₄, with no vacuum. In the plane the GaN has r²SCAN's lattice constant (a = 3.184 Å). The film is one small network of about 3.0 g/cm³, which stands in for the glass. 10% of its atoms are H, which its band edges and permittivity leave out. Interface 1 has 13 Ga–N bonds to the film. Interface 2 has seven N–Si bonds to the film, with three threefold N atoms left unbonded to it. Both faces' bonding was chosen by counting electrons, to fill every bond and to offset the crystal's polarisation. In r²SCAN the highest filled level, which lies mostly on N in the film, is 0.4 eV over the channel's valence edge. The cell has one twofold N atom, five fourfold N atoms and one fivefold Si atom. The cell is one of 48 networks that were annealed by switching bonds under a model of springs, with 21 H atoms on chosen sorts of site. The learned potential PET-MAD relaxed the lowest, and r²SCAN chose among eight for a low energy, a clean gap, a small field in the channel and a usual density. The cell was aged until 47 anneals and pushes with PET-MAD proposed nothing that r²SCAN put 0.01 eV lower. r²SCAN then relaxed its atoms and its period. A real interface has many local structures, and this is only one.", "method": "Plane-wave PAW DFT in our DFT code, with waves that fade out about a cutoff of 510 eV and end at 561, the one k-point (¼, ¼, ¼) and 0.01 eV of Gaussian smearing. A model of springs sketched routes for this step, with its possible partners and the sides from which they meet. A learned potential followed those, and proposed 2 routes. The meta-GGA r²SCAN took a single point at each one's top, and relaxed the ends of each, with all atoms free in a fixed lattice. It ran a climbing-image nudged elastic band of five inner images on 2 of them, and the one with about the lowest top is given, with a preference for the named bonds and for low ends. The screened hybrid HSE06 then relaxed that route's ends and band again. The values in the double range-separated hybrid HISS are single points on HSE06's structures. A charge's periodic images are removed by this study's own solution of Komsa and Pasquarello's model for layered dielectrics. A band edge is the bulk's in the same functional, lined up by the potential in its layer. Every functional's start, top and end were solved with a search for lower electronic states. This is one step at one site of one model, and another mechanism can be lower. The energies have no vibrations, tunnelling or temperature.", "known_errors": "Against 10 measured activation energies of H₂'s reaction with dangling bonds and of the H's loss, with zero-point terms, HSE06 was 0.35 eV off on average (16% of their size). That missed our marks, but beat predicting no change between like cases. The others' mean misses were: HISS 0.36 eV (17%), r²SCAN 0.39 eV (18%). At the Si and Ge of a channel, its barriers counted from H₂ in the gas were on average 0.33 eV too low (21%), and its energies to free an H atom 0.48 eV too high (18%). Some of the measured barriers count from H₂ dissolved in the oxide, which could move that first error by 0.1 eV (6%) either way. Those are all in Si, SiGe, SiC or SiO₂, and no other material's, passivant's or step's energy was checked. In 162 cases drawn at random, a wider search from another seed found a top over 0.1 eV lower in r²SCAN for 11, by up to 1.05 eV (65% of its barrier). In 124 cases, VASP's r²SCAN barrier on the same structures differed by 0.01 eV on average (0.9%).", "conventions": "The reaction energy is the end's less the start's. Each is this route's own local minimum, with the reactants or the products side by side, and their lowest form can lie well under it. Atoms keep their numbers in the clean stack, but for added ones and the site's own H, which follow those, and z runs across the layers. Each near atom is given in one periodic image, so a bond may cross the cell's edge. An IAO charge is an atom's charge in our DFT code's intrinsic atomic orbitals. This thin cell's gap is wider than the bulk's, so it can hold a carrier on atoms that it would leave in a thick layer.", "bonds_in_HSE06": {"broken": ["H293–H294"], "formed": ["Si198–H294", "Si211–H293"]}, "barrier_eV": {"HSE06": 0.5, "HISS": 0.49, "r²SCAN": 0.54}, "reverse_barrier_eV": {"HSE06": 2.36, "HISS": 2.61, "r²SCAN": 2.34}, "reaction_energy_eV": {"HSE06": -1.86, "HISS": -2.12, "r²SCAN": -1.8}, "agreement_of_the_functionals": {"spread_of_the_barrier": "0.05 eV, or 10% of HSE06's barrier", "all_give_the_reaction_energy_one_sign": true}, "paths": {"HSE06": {"distance_along_it_angstrom": [0.0, 0.19, 1.17, 1.61, 2.47, 3.43, 4.29], "uncorrected_energy_eV": [0.0, 0.0, 0.04, 0.13, 0.5, -1.4, -1.85], "lengths_angstrom": {"Ga149–H294": [2.41, 2.45, 2.82, 2.78, 2.55, 2.43, 2.02], "Si198–H293": [2.79, 2.72, 2.33, 2.14, 1.89, 2.23, 2.47], "Si198–H294": [2.51, 2.43, 2.29, 2.24, 1.76, 1.51, 1.51], "Si211–H293": [3.13, 3.14, 2.99, 2.8, 2.3, 1.56, 1.47], "H293–H294": [0.75, 0.75, 0.74, 0.76, 0.87, 1.68, 1.74]}}, "r²SCAN": {"distance_along_it_angstrom": [0.0, 0.61, 1.24, 1.87, 2.5, 3.52, 4.36], "uncorrected_energy_eV": [0.0, 0.03, 0.06, 0.25, 0.53, -1.4, -1.8], "lengths_angstrom": {"Ga149–H294": [2.39, 2.53, 2.8, 2.73, 2.56, 2.41, 1.98], "Si198–H293": [2.79, 2.56, 2.35, 2.04, 1.88, 2.28, 2.49], "Si198–H294": [2.51, 2.31, 2.28, 2.15, 1.77, 1.5, 1.51], "Si211–H293": [3.13, 3.14, 3.0, 2.7, 2.32, 1.54, 1.47], "H293–H294": [0.74, 0.74, 0.74, 0.77, 0.88, 1.66, 1.75]}}}, "hydrogen's_vibrations_in_r²SCAN": {"moving_atoms_with_all_others_held": ["H293", "H294"], "harmonic_modes_per_cm": {"start": [278, 458, 519, 710, 894, 4245], "top": ["647i", 663, 925, 1112, 1297, 2452], "end": [753, 826, 951, 1057, 1969, 2320]}, "zero_point_energy_to_add_eV": {"barrier": {"H": -0.041, "D": -0.029}, "reverse_barrier": {"H": -0.089, "D": -0.063}, "reaction_energy": {"H": 0.048, "D": 0.034}}}, "rates": {"about": "Estimates as (kT/h) exp(−barrier/kT), with any zero-point term above, and with no entropy or tunnelling. They are for atoms that already lie as at that end, so the supply of a reactant isn't in them. A barrier under 0.15 eV has none, nor has a path with no top between its ends, or an end that is held or that lies over a dip. The isotope ratio is from the harmonic partition functions of the modes above. An error of 0.1 eV is a factor of 18 at 125 °C, and of 6 at 400 °C.", "forward at 125 °C": {"log10_per_second": {"HSE06": 7.1, "HISS": 7.2, "r²SCAN": 6.6}, "spread_in_decades": 0.6, "rate_over_that_with_D_for_every_moving_H": 2.2}, "forward at 400 °C": {"log10_per_second": {"HSE06": 9.7, "HISS": 9.8, "r²SCAN": 9.4}, "spread_in_decades": 0.4, "rate_over_that_with_D_for_every_moving_H": 2.0}, "reverse at 125 °C": {"log10_per_second": {"HSE06": -15.8, "HISS": -19.0, "r²SCAN": -15.6}, "spread_in_decades": 3.4, "rate_over_that_with_D_for_every_moving_H": 2.2}, "reverse at 400 °C": {"log10_per_second": {"HSE06": -3.9, "HISS": -5.7, "r²SCAN": -3.7}, "spread_in_decades": 2.0, "rate_over_that_with_D_for_every_moving_H": 1.7}}, "electrons_in_HSE06": {"gap of GaN, eV": 3.21, "start": {"iao_charges": {"H293": 0.06, "H294": -0.07, "Si211": 1.18, "Si198": 1.24, "Ga149": 0.6}, "localised orbitals over the valence edge of GaN": [{"eV": 0.07, "spin": "both", "filling": 1.0, "largest_shares": {"N276": 0.13, "N261": 0.11, "N243": 0.08, "Si211": 0.07}}, {"eV": 3.39, "spin": "both", "filling": 0.0, "largest_shares": {"Si211": 0.22, "Si198": 0.19, "H294": 0.07, "N276": 0.07}}]}, "top": {"iao_charges": {"H293": 0.07, "H294": -0.05, "Si211": 1.02, "Si198": 1.43, "Ga149": 0.64}, "localised orbitals over the valence edge of GaN": [{"eV": 0.37, "spin": "both", "filling": 1.0, "largest_shares": {"N276": 0.2, "Si211": 0.15, "H293": 0.11, "H294": 0.08}}, {"eV": 4.08, "spin": "both", "filling": 0.0, "largest_shares": {"H293": 0.05, "Ga149": 0.05, "Si198": 0.05, "N135": 0.04}}]}, "end": {"iao_charges": {"H293": -0.19, "H294": -0.2, "Si211": 1.29, "Si198": 1.34, "Ga149": 0.87}, "localised orbitals over the valence edge of GaN": [{"eV": 4.42, "spin": "both", "filling": 0.0, "largest_shares": {"Ga149": 0.13, "Si201": 0.06, "H293": 0.06, "H294": 0.06}}]}}, "ends_in_HSE06": {"start": [{"atom": "H293", "bonds_angstrom": {"H294": 0.746}}, {"atom": "H294", "bonds_angstrom": {"H293": 0.746}}, {"atom": "Si211", "bonds_angstrom": {"N276": 1.709, "N275": 1.749, "N151": 1.794}, "bond_angles_degrees": [109.8, 110.8, 113.5]}, {"atom": "Si198", "bonds_angstrom": {"N243": 1.702, "N238": 1.724, "N262": 1.751}, "bond_angles_degrees": [102.8, 106.6, 126.6]}, {"atom": "Ga149", "bonds_angstrom": {"N123": 1.94, "N133": 1.946, "N135": 1.956}, "bond_angles_degrees": [108.3, 110.3, 110.7]}], "end": [{"atom": "H293", "bonds_angstrom": {"Si211": 1.468}}, {"atom": "H294", "bonds_angstrom": {"Si198": 1.511}}, {"atom": "Si211", "bonds_angstrom": {"H293": 1.468, "N276": 1.699, "N275": 1.737, "N151": 1.809}, "bond_angles_degrees": [102.6, 103.6, 105.7, 110.4, 110.5, 121.8]}, {"atom": "Si198", "bonds_angstrom": {"H294": 1.511, "N238": 1.696, "N243": 1.708, "N262": 1.751}, "bond_angles_degrees": [95.7, 105.9, 109.4, 110.5, 113.1, 119.5]}, {"atom": "Ga149", "bonds_angstrom": {"N133": 1.9, "N135": 1.902, "N123": 1.913}, "bond_angles_degrees": [113.8, 115.1, 118.1]}]}, "near_atoms_in_HSE06_angstrom": {"start": {"H294": [0.78, 0.48, -0.07], "H293": [1.0, 0.72, 0.6], "Si198": [-0.65, -1.52, 0.42], "N238": [-2.01, -0.62, -0.13], "H156": [0.3, 2.21, 0.79], "N262": [-0.46, -0.97, 2.07], "Ga149": [1.1, -1.07, -1.89], "N155": [-0.44, 2.67, 0.24], "Ga150": [0.13, 2.11, -1.84], "Ga147": [-1.99, -0.31, -2.02], "N135": [1.55, 0.79, -2.31], "N133": [-0.63, -1.53, -2.64], "N243": [-0.88, -3.13, -0.1], "N242": [1.71, 1.78, 2.0], "Si211": [2.31, -2.12, 0.52], "Si202": [-1.93, -0.27, 2.7], "N275": [2.09, -2.08, 2.26], "Si200": [-3.51, -1.28, 0.48], "Ga146": [-1.12, -3.3, -2.03], "Si229": [3.42, 1.73, 1.57], "N240": [4.04, 0.91, 0.27], "N151": [1.81, -3.72, -0.14], "Si208": [0.18, -4.33, 0.37], "N123": [2.43, -2.28, -2.62], "N276": [3.9, -1.76, 0.02], "Ga120": [1.56, 0.76, -4.41], "Si218": [4.88, -0.54, 0.79], "Ga141": [4.18, -1.85, -1.91], "H152": [2.47, -4.38, 0.31], "N104": [1.12, -1.0, -5.14], "Si206": [2.99, -3.13, 3.44]}, "top, those over 0.1 Å from the start": {"H294": [0.0, 0.0, 0.0], "H293": [0.69, -0.53, -0.04], "Si198": [-0.87, -1.44, 0.51], "N238": [-2.18, -0.6, -0.12], "Ga149": [1.26, -1.08, -1.94], "N243": [-0.73, -2.98, -0.12], "Si211": [2.35, -2.05, 0.45], "Si200": [-3.63, -1.29, 0.51], "N123": [2.53, -2.31, -2.67], "N276": [4.01, -1.82, 0.02]}, "end, those over 0.1 Å from the start": {"H294": [0.18, -0.43, -0.41], "H293": [1.7, -1.16, 0.04], "Si198": [-0.74, -1.33, 0.37], "N238": [-2.18, -0.59, -0.14], "Ga149": [1.06, -0.97, -2.14], "N243": [-0.7, -2.96, -0.14], "Si211": [2.56, -2.2, 0.63], "N275": [2.16, -2.14, 2.32], "N151": [1.92, -3.72, -0.12], "Si208": [0.24, -4.25, 0.38], "N276": [4.13, -1.87, 0.06]}}, "other_routes_in_r²SCAN": ["Its top lies 0.42 eV under the given one's, and in it Si198–H294 also breaks, Si211–H293 also breaks and H293–H294 doesn't change as named."], "run_times": ["r²SCAN relaxation in our DFT code (292 atoms): 60 s on 16 vCPUs (AMD EPYC).", "r²SCAN single point with a search for lower states in our DFT code (292 atoms): 124 s on 16 vCPUs (AMD EPYC).", "sketches of the reaction's routes from a model of springs: 4 s on 2 vCPUs (AMD EPYC).", "searches for saddles and their ends with a learned potential, and not DFT (293 atoms): 32 s on one shared H100.", "r²SCAN single point in our DFT code, 2 runs (293 atoms): 86 to 128 s each on 16 vCPUs (Intel Xeon, Intel Xeon 6975P-C).", "r²SCAN relaxation of a reaction's end in our DFT code, 4 runs (293 atoms): 158 to 244 s each on 16 vCPUs (AMD EPYC, AMD EPYC 9755, Intel Xeon, Intel Xeon 6975P-C).", "r²SCAN elastic band in our DFT code (293 atoms): 88 s on one H100.", "r²SCAN elastic band in our DFT code (293 atoms): 757 s on 16 vCPUs (AMD EPYC).", "r²SCAN single point with a search for lower states in our DFT code, 3 runs (293 atoms): 13 to 19 s each on one H100.", "HSE06 relaxation in our DFT code (292 atoms): 520 s on 16 vCPUs (AMD EPYC).", "HSE06 single point with a search for lower states in our DFT code (292 atoms): 599 s on 32 vCPUs (AMD EPYC).", "HSE06 relaxation of a reaction's end in our DFT code, 2 runs (293 atoms): 16 to 22 s each on one H100.", "HSE06 elastic band in our DFT code (293 atoms): 121 s on one H100.", "HSE06 single point with a search for lower states in our DFT code, 3 runs (293 atoms): 39 to 42 s each on one H100.", "HISS single point with a search for lower states in our DFT code, 3 runs (293 atoms): 52 to 61 s each on one H100.", "HISS single point with a search for lower states in our DFT code (292 atoms): 620 s on 32 vCPUs (AMD EPYC).", "r²SCAN displacements of hydrogen in our DFT code, 3 runs (293 atoms): 432 to 607 s each on 16 vCPUs (Intel Xeon 6975P-C)."]}